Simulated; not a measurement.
{"formula": "La8NiIr3Au4", "space_group": "R-3m", "property": "relaxed structure and formation energy", "method": {"name": "r²SCAN", "program": "our DFT code", "known_error": "On alloys and other crystals with few anions or none in our tests, it missed measured formation enthalpies by 0.05 eV per atom and volumes by 1.5% on average. Its competing phases and elements may have used any of our builds. Put on one zero, their energies agreed within 0.13 meV per atom in nine of ten, but about one magnetic run in fifty ended in another state."}, "notes": ["A learned potential took the relaxation's first steps, and DFT finished it. No distortion of lower symmetry was looked for, except any that an order of spins or orbitals brings, so the crystal may be unstable against one.", "The values with spin–orbit coupling rest on a further run, with no atom moved. All the others leave it out. In our tests on six compounds, our DFT code and VASP differed by 0.01 eV per atom on average in the coupling's effect on the formation energy.", "The hull is built from a list of measured and predicted phases of these elements, in the same method. Most of those were relaxed by a learned potential and then loosely by DFT, which in a few left the potential's cell as it was.", "In our tests the cohesive energies of 22 transition metals missed by 0.4 eV per atom on average, and a compound carries its elements' errors in proportion.", "The states at the Fermi level are averaged over about 0.1 eV.", "A label such as La1 counts that element's sites, in the structure's order.", "The formation energy is relative to double hcp La, ferromagnetic fcc Ni, fcc Ir and fcc Au.", "Our list of phases has no other structure of this formula, so none was compared."], "values": {"formation_energy_eV_per_atom": -0.771, "energy_above_hull_meV_per_atom": 52, "cohesive_energy_eV_per_atom": 5.22, "band_gap_eV": 0.0, "states_at_fermi_level_per_eV_per_atom": 0.53, "unenhanced_sommerfeld_coefficient_mJ_per_K2_per_mol_of_atoms": 1.25, "density_g_per_cm3": 9.47, "volume_Å3_per_atom": 27.78, "magnetic_order": "none", "formation_energy_with_spin_orbit_eV_per_atom": -0.748, "band_gap_with_spin_orbit_eV": 0.0, "states_at_fermi_level_with_spin_orbit_per_eV_per_atom": 0.53, "dimensions_of_bonding": 3, "is_polar": false, "nearest_neighbours_Å": {"La–Ir": 2.9, "La–Ni": 2.92, "La–Au": 3.15}, "neighbours": {"La1": "3 Ir at 2.91 Å and 3 Au at 3.16 Å", "La2": "2 Ir at 2.90 Å, 1 Ni at 2.92 Å and 3 Au (1 at 3.15 and 2 at 3.17 Å)", "Ni": "6 La at 2.92 Å [octahedron, angles 86 to 94°]", "Ir": "6 La (4 at 2.90 and 2 at 2.91 Å) [octahedron, angles 87 to 93°]", "Au1": "6 La at 3.15 Å [octahedron, angles 83 to 97°]", "Au2": "6 La (2 at 3.16 and 4 at 3.17 Å) [octahedron, angles 83 to 97°]"}, "shortest_distances_of_other_pairs_Å": {"La–La": 3.98}, "lowest_mixture_of_other_formulas": [{"formula": "La2IrAu", "space_group": "C2/m", "share_of_atoms": 0.5, "formation_energy_eV_per_atom": -0.896, "structure_is_from": "our own calculations"}, {"formula": "La3Ni2Au2", "space_group": "C2/m", "share_of_atoms": 0.219, "formation_energy_eV_per_atom": -0.638, "structure_is_by_analogy": true}, {"formula": "La4Ir2Au", "space_group": "Pnma", "share_of_atoms": 0.219, "formation_energy_eV_per_atom": -0.819, "structure_is_by_analogy": true}, {"formula": "LaAu", "space_group": "Cmcm", "share_of_atoms": 0.062, "formation_energy_eV_per_atom": -0.9, "structure_is_from": "the Materials Project"}], "energy_above_that_mixture_meV_per_atom": 52}, "structure": {"cell": {"a": 8.44, "c": 21.617}, "sites": [["La", "6c", 0, 0, 0.26], ["La", "18h", 0.1654, 0.8346, 0.5936], ["Ni", "3a", 0, 0, 0], ["Ir", "9e", 0.5, 0, 0], ["Au", "3b", 0, 0, 0.5], ["Au", "9d", 0.5, 0, 0.5]], "relaxed_in": "r²SCAN", "before_relaxation": {"source": "a calculated one from the Alexandria database", "space_group": "R-3m", "cell": {"a": 8.481, "c": 21.726}, "sites": [["La", "6c", 0, 0, 0.2602], ["La", "18h", 0.1653, 0.8347, 0.5938], ["Ni", "3a", 0, 0, 0], ["Ir", "9e", 0.5, 0, 0], ["Au", "3b", 0, 0, 0.5], ["Au", "9d", 0.5, 0, 0.5]]}}, "notes_on_the_results": {"notes": ["No lower state came from starting with parallel spins."]}, "run_times": {"relaxation_and_ground_state": ["The learned potential PET-OMat, first guess at the structure, which DFT may not use (16 atoms): 13 s on 4 vCPUs (AMD EPYC).", "Our DFT code, r²SCAN single point, 2 runs (16 atoms): 20 s (108 k-points, light settings) and 36 s (3×3×3 k-mesh, spin-polarised) on 4 vCPUs (Intel Xeon).", "Our DFT code, r²SCAN single point, 3 runs (16 atoms): from 7 s to 24 s (both of those: 108 k-points, spin-polarised, light settings) on 16 vCPUs, summing to 46 s.", "Our DFT code, r²SCAN relaxation (16 atoms, 108 k-points, 4 steps): 24 s on 16 vCPUs (Intel Xeon).", "Our DFT code, r²SCAN single point with band energies (16 atoms, 5×5×5 k-mesh, bands at 65 k-points): 29 s on 16 vCPUs (Intel Xeon).", "Our DFT code, r²SCAN single point with density of states (16 atoms, 50 k-points, 400-point k-mesh for the density of states): 16 s on 16 vCPUs (AMD EPYC).", "Our DFT code, r²SCAN+SOC single point with density of states (16 atoms, 50 k-points, 400-point k-mesh for the density of states): 59 s on 16 vCPUs (Intel Xeon).", "Together these used 51 vCPU-minutes."]}}